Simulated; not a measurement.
{"formula": "KAgSe", "space_group": "P4/nmm", "property": "Seebeck coefficient against doping and temperature", "of": {"carriers": "holes"}, "method": {"name": "Boltzmann equation at a constant relaxation time, on HSE06's bands with spin–orbit coupling, as our own script fitted them to its levels and r²SCAN's", "program": "The DFT code and BoltzTraP2 26.3.1", "known_error": "In our tests on 16 doped crystals with gaps under 1 eV in r²SCAN, it missed 66 measured coefficients by 20 μV/K in the median, and nine in ten by under 70."}, "notes": ["BoltzTraP2 interpolated the bands from 163 k-points that symmetry leaves distinct, and misses further points near the edges by about 1 meV.", "Each mass is that of one parabolic band with as many holes and the same conductivity or Seebeck coefficient.", "While one sign of carrier conducts, the coefficient depends on how the relaxation time changes with energy, and not on its length. The second set of values has scattering in proportion to the density of states, which in doped crystals missed measurements by more, nearly always falling short, and sometimes had the wrong sign.", "Doping only moves the Fermi level in the static crystal's bands, which is crude at 10²¹ per cm³. Phonon drag and polarons are left out, and whether the crystal can be so doped or so heated isn't calculated.", "The remaining notes are on the crystal's structure and ground state.", "A real form can lie above another if it is made at high pressure or temperature. DFT can also misrank two forms, as r²SCAN puts rutile above anatase, and hcp Co above bcc.", "r²SCAN+rVV10 puts Cu's and Ag's filled d levels too high, so such a compound's gap is typically 0.6 to 1.1 eV too narrow, and can close."], "caution": "Some of these results are doubtful; see the notes after them.", "structure": {"origin_choice": 2, "cell": {"a": 4.463, "c": 7.643}, "sites": [["K", "2c", 0.25, 0.25, 0.34], ["Ag", "2a", 0.75, 0.25, 0], ["Se", "2c", 0.25, 0.25, 0.7808]], "relaxed_in": "r²SCAN+rVV10", "starting_structure": "a measured one from the Crystallography Open Database"}, "values": {"net_doping_per_cm3": [1e+18, 1e+19, 1e+20, 1e+21], "seebeck_coefficient_microvolt_per_K": {"300 K": [533, 336, 152, 61], "600 K": [635, 438, 248, 104], "900 K": [697, 500, 306, 135]}, "seebeck_coefficient_with_scattering_by_density_of_states_microvolt_per_K": {"300 K": [484, 288, 112, 34], "600 K": [576, 378, 188, 65], "900 K": [615, 437, 244, 91]}, "seebeck_coefficient_by_axis_microvolt_per_K": {"a": {"300 K": [533, 336, 152, 61], "600 K": [635, 438, 248, 104], "900 K": [697, 500, 306, 135]}, "c": {"300 K": [451, 255, 92, 49], "600 K": [607, 412, 244, 180], "900 K": [575, 576, 397, 270]}}, "conductivity_over_relaxation_time_1e18_per_ohm_m_s": {"300 K": [0.033, 0.33, 3.0, 23], "600 K": [0.027, 0.27, 2.6, 23], "900 K": [0.025, 0.25, 2.4, 22]}, "conductivity_over_relaxation_time_by_axis_1e18_per_ohm_m_s": {"a": {"300 K": [0.05, 0.49, 4.5, 35], "600 K": [0.041, 0.41, 3.9, 34], "900 K": [0.037, 0.37, 3.6, 33]}, "c": {"300 K": [0.00024, 0.0022, 0.012, 0.078], "600 K": [0.00012, 0.0012, 0.01, 0.097], "900 K": [0.00013, 0.0012, 0.012, 0.15]}}, "undoped_seebeck_coefficient_microvolt_per_K": {"900 K": -492}, "undoped_seebeck_coefficient_with_scattering_by_density_of_states_microvolt_per_K": {"900 K": -750}, "undoped_seebeck_coefficient_by_axis_microvolt_per_K": {"a": {"900 K": -368}, "c": {"900 K": -829}}, "undoped_conductivity_over_relaxation_time_1e18_per_ohm_m_s": {"900 K": 0.0015}, "undoped_conductivity_over_relaxation_time_by_axis_1e18_per_ohm_m_s": {"a": {"900 K": 0.0017}, "c": {"900 K": 0.0012}}, "undoped_carriers_of_each_sign_per_cm3": {"900 K": 1.1e+16}, "fermi_level_below_the_valence_band_top_eV": {"300 K": [-0.1, -0.04, 0.04, 0.21], "600 K": [-0.26, -0.14, -0.01, 0.19], "900 K": [-0.44, -0.26, -0.07, 0.17]}, "conductivity_mass_in_electron_masses": {"300 K": [0.84, 0.85, 0.94, 1.2], "600 K": [1.0, 1.0, 1.1, 1.2], "900 K": [1.1, 1.1, 1.2, 1.3]}, "seebeck_mass_in_electron_masses": {"300 K": [1.4, 1.4, 1.3, 2.1], "600 K": [1.5, 1.5, 1.5, 1.9], "900 K": [1.6, 1.6, 1.7, 1.8]}, "highest_power_factor_over_relaxation_time_1e10_W_per_m_K2_s": {"300 K": 8.7, "600 K": 25, "900 K": 41}, "doping_at_that_power_factor_per_cm3": {"300 K": 1e+21, "600 K": 9e+20, "900 K": 9e+20}, "seebeck_coefficient_at_that_power_factor_microvolt_per_K": {"300 K": 61, "600 K": 110, "900 K": 145}, "with_a_coefficient_of_at_least_100_microvolt_per_K": {"highest_power_factor_over_relaxation_time_1e10_W_per_m_K2_s": {"300 K": 6.9}, "doping_at_that_power_factor_per_cm3": {"300 K": 1e+20}, "seebeck_coefficient_at_that_power_factor_microvolt_per_K": {"300 K": 155}}, "gap_of_these_bands_eV": 1.34}, "ground_state": {"method": "r²SCAN+rVV10", "program": "dft", "energy_above_hull_meV_per_atom": 8, "magnetic_order": "none"}, "notes_on_the_results": {"notes": ["The bands are r²SCAN's, corrected by a fit to HSE06's own levels at 46 k-points. Near the edges the fit misses a point that is left out of it by about 1 meV, on average.", "The bands have a gap of 1.34 eV, against a gap of 0.90 eV in r²SCAN with spin–orbit coupling.", "Within 0.3 eV of their top, the valence bands have maxima at Γ (one valley) and at Γ (one valley, 0.16 eV lower).", "At 900 K and light doping, the undoped crystal's own electrons and holes shrink the second set's values, which then hang on the gap.", "The undoped values hang on the gap, and the coefficient above all on the assumption that electrons and holes have the same relaxation time. At 900 K they hold only for a perfect crystal, since a real one's defects can outnumber so few carriers. At 300 and 600 K the gap is too wide for the sums to give them.", "The values without an axis are for grains of all orientations side by side. It can conduct under 5% as well along c as it does at best, so the coefficient there is of little use, and a few carriers of the other sign can set it.", "The highest power factor is sought among the dopings of 10¹⁷ to 10²¹ per cm³ that give the coefficient the carriers' own sign, and leave the Fermi level within 0.5 eV of the gap. At 300 K it is still rising at one of those limits. At 300 K its coefficient is under 100 μV/K in size, so the carriers' own conduction of heat would leave a poor thermoelectric.", "The remaining notes are on the crystal's structure and ground state.", "The crystal lies 8 meV per atom above another structure of this formula, one built by analogy with a form of KCuSe, in space group P6_3/mmc."]}, "run_times": {"this_property": ["r²SCAN single point, 2 runs (6 atoms): 6 s (75 k-points) and 10 s (294 k-points) on 4 vCPUs (AMD EPYC).", "r²SCAN single point with band energies, 4 runs (6 atoms, 150 k-points): from 8 s (bands at 4 k-points) to 16 s (bands at 97 k-points) on 4 vCPUs (AMD EPYC), summing to 41 s.", "r²SCAN+SOC single point with band energies, 3 runs (6 atoms, 128 k-points): from 8 s (bands at 40 k-points) to 22 s (bands at 61 k-points) on 16 vCPUs, summing to 46 s.", "r²SCAN+SOC single point with band energies, 3 runs (6 atoms, 128 k-points): from 10 s (bands at 3 k-points) to 26 s (bands at 10 k-points) on 4 vCPUs (Intel Xeon), summing to 56 s.", "Gaussian-process model of a hybrid's correction to the bands, 3 runs: 2 s each on 4 vCPUs (AMD EPYC), summing to 6 s.", "HSE06+SOC single point with band energies, 2 runs (6 atoms, 32 k-points, light settings): 47 s (bands at 16 k-points) and 50 s (bands at 20 k-points) on 16 vCPUs.", "BoltzTraP2, band interpolation and Boltzmann transport (6 atoms, 5 bands, 163 irreducible k-points): 7 s on 4 vCPUs (AMD EPYC).", "BoltzTraP2, band interpolation and search for valleys (6 atoms, 5 bands, 163 irreducible k-points): 4 s on 4 vCPUs (AMD EPYC).", "Together these used 47 vCPU-minutes."]}}